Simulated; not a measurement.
{"material": "amorphous Ti₀.₆P₀.₄O₂.₂ on 4H-SiC", "family": "amorphous insulators on GaN and silicon carbide", "design": {"channel": "4H-SiC", "host": "Ti", "guest": "P", "share": 0.4, "nitrogen": 0}, "what": "one periodic stack of amorphous Ti₀.₆P₀.₄O₂.₂ and 4H-SiC(0001), with two interfaces", "formula": "Ti18C120H24O78P12Si120", "method": "Quenched from the melt with the learned potential PET-MAD, and partly relaxed in r²SCAN with the channel's inner planes held. The barriers use this stack's line-up, HSE06 edges for the channel, and dielectric-dependent PBE0 edges for the vibrating glass. The channel is two mirrored halves, whose backs are capped with hydrogen and face each other across a gap.", "check_against_measurements": {"summary": "Barriers for holes were compared with 18 photoemission values from three groups, mostly of simple oxides on GaN. A change of insulator within one group's values was 0.63 eV off, against 1.03 eV for predicting no change, but among the metal oxides alone it was hardly better than predicting no change. Barriers for electrons failed the same check (1.6 eV off, no better than no change), and oxynitrides, the interface's own dipole and the other properties are unchecked.", "properties": {"barrier for holes": {"bar": "missed, with an error in a change of 0.63 eV, where 0.5 was allowed and predicting no change gives 1.03", "least_change_taken_as_resolved": "0.65 eV"}}, "failed": {"barrier for electrons": "an error in a change of 1.63 eV, against a bar of 0.50 and 1.60 for predicting no change"}}, "known_limit": "Against 12 measured cases on GaN and SiC, ten of this method's conduction edges were within about 0.8 eV, as often high as low. MgO's was about 3 eV too low, and that of an oxide of Al and Ti 1.5 eV too high. So a change in the barrier for electrons between insulators was no better than predicting none.", "caveats": ["By our own rule, a cell is partly crystallised if its cations' strongest Bragg peak is over half a perfect crystal's. Glassy ones have 0.15 to 0.4 of it, and some lie between.", "The hybrid's gaps of these glasses can miss those of real films by about 2 eV either way. Silica's is 9.9 eV against a measured 8.9 (Afanas'ev and Stesmans, 2000), and MgO's barriers on GaN are 2.3 eV for holes and 0.1 for electrons, against a measured 1.2 and 2.8 (Supardan and colleagues, 2019)."], "quench_ps": 13.8, "partly_crystallised": false, "strongest_bragg_peak_of_the_cations": 0.314, "barriers_ev": {"electrons": 0.522, "holes": 2.262}, "r2scan_gap_at_one_k_point_ev": 1.864, "largest_force_left_ev_angstrom": 0.067, "structure_from_learned_potential": {"lattice_angstrom": [[9.228, 5.328, 0.0], [-9.228, 5.328, 0.0], [0.0, 0.0, 46.447]], "sites_fractional": [["Si", 0.0029, 0.5031, 0.5889], ["Si", 0.1672, 0.8347, 0.5899], ["Si", 0.0039, 0.0051, 0.5916], ["Si", 0.1618, 0.3308, 0.5907], ["Si", 0.3307, 0.6669, 0.591], ["Si", 0.3312, 0.1645, 0.5904], ["Si", 0.5032, 0.5066, 0.5896], ["Si", 0.667, 0.8333, 0.5879], ["Si", 0.497, 0.9997, 0.5883], ["Si", 0.6652, 0.3337, 0.5899], ["Si", 0.8294, 0.6698, 0.5896], ["Si", 0.831, 0.1667, 0.5895], ["C", 0.1671, 0.669, 0.5759], ["C", 0.3309, 0.0005, 0.5755], ["C", 0.1681, 0.1693, 0.5764], ["C", 0.3313, 0.4995, 0.5779], ["C", 0.4985, 0.8324, 0.5765], ["C", 0.4987, 0.3348, 0.5775], ["C", 0.6663, 0.6677, 0.5742], ["C", 0.8349, 0.0019, 0.5769], ["C", 0.6655, 0.1677, 0.5762], ["C", 0.8332, 0.5022, 0.5775], ["C", 0.9995, 0.8351, 0.5776], ["C", 0.9986, 0.334, 0.576], ["Si", 0.167, 0.6672, 0.5356], ["Si", 0.3324, 1.0, 0.5355], ["Si", 0.167, 0.1672, 0.536], ["Si", 0.3327, 0.4997, 0.5364], ["Si", 0.4992, 0.8326, 0.5357], ["Si", 0.4994, 0.3334, 0.5362], ["Si", 0.6666, 0.6667, 0.5348], ["Si", 0.8341, 0.0005, 0.536], ["Si", 0.6666, 0.1671, 0.5356], ["Si", 0.8332, 0.5004, 0.536], ["Si", 0.9999, 0.8339, 0.5363], ["Si", 1.0, 0.3333, 0.5357], ["C", 0.1667, 0.5, 0.5224], ["C", 0.3333, 0.8333, 0.5224], ["C", 0.1667, 1.0, 0.5224], ["C", 0.3333, 0.3333, 0.5224], ["C", 0.5, 0.6667, 0.5224], ["C", 0.5, 0.1667, 0.5224], ["C", 0.6667, 0.5, 0.5224], ["C", 0.8333, 0.8333, 0.5224], ["C", 0.6667, 1.0, 0.5224], ["C", 0.8333, 0.3333, 0.5224], ["C", 0.0, 0.6667, 0.5224], ["C", 0.0, 0.1667, 0.5224], ["Si", 0.1667, 0.5, 0.4816], ["Si", 0.3333, 0.8333, 0.4816], ["Si", 0.1667, 1.0, 0.4816], ["Si", 0.3333, 0.3333, 0.4816], ["Si", 0.5, 0.6667, 0.4816], ["Si", 0.5, 0.1667, 0.4816], ["Si", 0.6667, 0.5, 0.4816], ["Si", 0.8333, 0.8333, 0.4816], ["Si", 0.6667, 1.0, 0.4816], ["Si", 0.8333, 0.3333, 0.4816], ["Si", 0.0, 0.6667, 0.4816], ["Si", 0.0, 0.1667, 0.4816], ["C", 0.1667, 0.6667, 0.468], ["C", 0.3333, 0.0, 0.468], ["C", 0.1667, 0.1667, 0.468], ["C", 0.3333, 0.5, 0.468], ["C", 0.5, 0.8333, 0.468], ["C", 0.5, 0.3333, 0.468], ["C", 0.6667, 0.6667, 0.468], ["C", 0.8333, 0.0, 0.468], ["C", 0.6667, 0.1667, 0.468], ["C", 0.8333, 0.5, 0.468], ["C", 0.0, 0.8333, 0.468], ["C", 0.0, 0.3333, 0.468], ["Si", 0.1667, 0.6667, 0.4274], ["Si", 0.3333, 0.0, 0.4274], ["Si", 0.1667, 0.1667, 0.4274], ["Si", 0.3333, 0.5, 0.4274], ["Si", 0.5, 0.8333, 0.4274], ["Si", 0.5, 0.3333, 0.4274], ["Si", 0.6667, 0.6667, 0.4274], ["Si", 0.8333, 0.0, 0.4274], ["Si", 0.6667, 0.1667, 0.4274], ["Si", 0.8333, 0.5, 0.4274], ["Si", 0.0, 0.8333, 0.4274], ["Si", 0.0, 0.3333, 0.4274], ["C", 1.0, 0.5, 0.4139], ["C", 0.1667, 0.8333, 0.4139], ["C", 0.0, 0.0, 0.4139], ["C", 0.1667, 0.3333, 0.4139], ["C", 0.3333, 0.6667, 0.4139], ["C", 0.3333, 0.1667, 0.4139], ["C", 0.5, 0.5, 0.4139], ["C", 0.6667, 0.8333, 0.4139], ["C", 0.5, 1.0, 0.4139], ["C", 0.6667, 0.3333, 0.4139], ["C", 0.8333, 0.6667, 0.4139], ["C", 0.8333, 0.1667, 0.4139], ["Si", 1.0, 0.5, 0.3732], ["Si", 0.1667, 0.8333, 0.3732], ["Si", 0.0, 0.0, 0.3732], ["Si", 0.1667, 0.3333, 0.3732], ["Si", 0.3333, 0.6667, 0.3732], ["Si", 0.3333, 0.1667, 0.3732], ["Si", 0.5, 0.5, 0.3732], ["Si", 0.6667, 0.8333, 0.3732], ["Si", 0.5, 1.0, 0.3732], ["Si", 0.6667, 0.3333, 0.3732], ["Si", 0.8333, 0.6667, 0.3732], ["Si", 0.8333, 0.1667, 0.3732], ["C", 0.1667, 0.6667, 0.3596], ["C", 0.3333, 0.0, 0.3596], ["C", 0.1667, 0.1667, 0.3596], ["C", 0.3333, 0.5, 0.3596], ["C", 0.5, 0.8333, 0.3596], ["C", 0.5, 0.3333, 0.3596], ["C", 0.6667, 0.6667, 0.3596], ["C", 0.8333, 0.0, 0.3596], ["C", 0.6667, 0.1667, 0.3596], ["C", 0.8333, 0.5, 0.3596], ["C", 0.0, 0.8333, 0.3596], ["C", 0.0, 0.3333, 0.3596], ["H", 0.1667, 0.6667, 0.3366], ["H", 0.3333, 0.0, 0.3366], ["H", 0.1667, 0.1667, 0.3366], ["H", 0.3333, 0.5, 0.3366], ["H", 0.5, 0.8333, 0.3366], ["H", 0.5, 0.3333, 0.3366], ["H", 0.6667, 0.6667, 0.3366], ["H", 0.8333, 0.0, 0.3366], ["H", 0.6667, 0.1667, 0.3366], ["H", 0.8333, 0.5, 0.3366], ["H", 0.0, 0.8333, 0.3366], ["H", 0.0, 0.3333, 0.3366], ["Si", 0.0061, 0.5036, 0.9993], ["Si", 0.1651, 0.8329, 0.0002], ["Si", 0.9984, 0.0024, 0.9998], ["Si", 0.1693, 0.3393, 0.0013], ["Si", 0.3342, 0.6723, 0.0007], ["Si", 0.3342, 0.171, 0.9987], ["Si", 0.4957, 0.4994, 0.9999], ["Si", 0.6665, 0.8396, 0.001], ["Si", 0.4992, 0.0053, 0.9996], ["Si", 0.6671, 0.3345, 0.0002], ["Si", 0.8341, 0.6697, 0.0], ["Si", 0.8383, 0.1686, 0.9993], ["C", 0.1669, 0.6685, 0.0145], ["C", 0.3316, 0.0031, 0.0129], ["C", 0.1677, 0.1692, 0.0128], ["C", 0.3345, 0.5055, 0.0144], ["C", 0.4998, 0.8386, 0.0135], ["C", 0.5005, 0.3348, 0.0136], ["C", 0.6658, 0.6686, 0.0123], ["C", 0.8343, 0.0027, 0.0145], ["C", 0.6697, 0.1688, 0.013], ["C", 0.8358, 0.5025, 0.0121], ["C", 0.9992, 0.8355, 0.0132], ["C", 0.0007, 0.3361, 0.0135], ["Si", 0.1666, 0.6666, 0.0545], ["Si", 0.3331, 0.0008, 0.0538], ["Si", 0.167, 0.1668, 0.0539], ["Si", 0.3335, 0.501, 0.0545], ["Si", 0.4998, 0.8346, 0.0542], ["Si", 0.4997, 0.3331, 0.0541], ["Si", 0.6666, 0.6669, 0.0538], ["Si", 0.8336, 0.0008, 0.0545], ["Si", 0.6673, 0.1667, 0.0539], ["Si", 0.834, 0.5005, 0.0538], ["Si", 0.9997, 0.8337, 0.0541], ["Si", 0.9999, 0.3338, 0.0542], ["C", 0.1667, 0.5, 0.0676], ["C", 0.3333, 0.8333, 0.0676], ["C", 0.1667, 1.0, 0.0676], ["C", 0.3333, 0.3333, 0.0676], ["C", 0.5, 0.6667, 0.0676], ["C", 0.5, 0.1667, 0.0676], ["C", 0.6667, 0.5, 0.0676], ["C", 0.8333, 0.8333, 0.0676], ["C", 0.6667, 1.0, 0.0676], ["C", 0.8333, 0.3333, 0.0676], ["C", 0.0, 0.6667, 0.0676], ["C", 0.0, 0.1667, 0.0676], ["Si", 0.1667, 0.5, 0.1084], ["Si", 0.3333, 0.8333, 0.1084], ["Si", 0.1667, 1.0, 0.1084], ["Si", 0.3333, 0.3333, 0.1084], ["Si", 0.5, 0.6667, 0.1084], ["Si", 0.5, 0.1667, 0.1084], ["Si", 0.6667, 0.5, 0.1084], ["Si", 0.8333, 0.8333, 0.1084], ["Si", 0.6667, 1.0, 0.1084], ["Si", 0.8333, 0.3333, 0.1084], ["Si", 0.0, 0.6667, 0.1084], ["Si", 0.0, 0.1667, 0.1084], ["C", 0.1667, 0.6667, 0.122], ["C", 0.3333, 0.0, 0.122], ["C", 0.1667, 0.1667, 0.122], ["C", 0.3333, 0.5, 0.122], ["C", 0.5, 0.8333, 0.122], ["C", 0.5, 0.3333, 0.122], ["C", 0.6667, 0.6667, 0.122], ["C", 0.8333, 0.0, 0.122], ["C", 0.6667, 0.1667, 0.122], ["C", 0.8333, 0.5, 0.122], ["C", 0.0, 0.8333, 0.122], ["C", 0.0, 0.3333, 0.122], ["Si", 0.1667, 0.6667, 0.1626], ["Si", 0.3333, 0.0, 0.1626], ["Si", 0.1667, 0.1667, 0.1626], ["Si", 0.3333, 0.5, 0.1626], ["Si", 0.5, 0.8333, 0.1626], ["Si", 0.5, 0.3333, 0.1626], ["Si", 0.6667, 0.6667, 0.1626], ["Si", 0.8333, 0.0, 0.1626], ["Si", 0.6667, 0.1667, 0.1626], ["Si", 0.8333, 0.5, 0.1626], ["Si", 0.0, 0.8333, 0.1626], ["Si", 0.0, 0.3333, 0.1626], ["C", 1.0, 0.5, 0.1761], ["C", 0.1667, 0.8333, 0.1761], ["C", 0.0, 0.0, 0.1761], ["C", 0.1667, 0.3333, 0.1761], ["C", 0.3333, 0.6667, 0.1761], ["C", 0.3333, 0.1667, 0.1761], ["C", 0.5, 0.5, 0.1761], ["C", 0.6667, 0.8333, 0.1761], ["C", 0.5, 1.0, 0.1761], ["C", 0.6667, 0.3333, 0.1761], ["C", 0.8333, 0.6667, 0.1761], ["C", 0.8333, 0.1667, 0.1761], ["Si", 1.0, 0.5, 0.2168], ["Si", 0.1667, 0.8333, 0.2168], ["Si", 0.0, 0.0, 0.2168], ["Si", 0.1667, 0.3333, 0.2168], ["Si", 0.3333, 0.6667, 0.2168], ["Si", 0.3333, 0.1667, 0.2168], ["Si", 0.5, 0.5, 0.2168], ["Si", 0.6667, 0.8333, 0.2168], ["Si", 0.5, 1.0, 0.2168], ["Si", 0.6667, 0.3333, 0.2168], ["Si", 0.8333, 0.6667, 0.2168], ["Si", 0.8333, 0.1667, 0.2168], ["C", 0.1667, 0.6667, 0.2304], ["C", 0.3333, 0.0, 0.2304], ["C", 0.1667, 0.1667, 0.2304], ["C", 0.3333, 0.5, 0.2304], ["C", 0.5, 0.8333, 0.2304], ["C", 0.5, 0.3333, 0.2304], ["C", 0.6667, 0.6667, 0.2304], ["C", 0.8333, 0.0, 0.2304], ["C", 0.6667, 0.1667, 0.2304], ["C", 0.8333, 0.5, 0.2304], ["C", 0.0, 0.8333, 0.2304], ["C", 0.0, 0.3333, 0.2304], ["H", 0.1667, 0.6667, 0.2535], ["H", 0.3333, 0.0, 0.2535], ["H", 0.1667, 0.1667, 0.2535], ["H", 0.3333, 0.5, 0.2535], ["H", 0.5, 0.8333, 0.2535], ["H", 0.5, 0.3333, 0.2535], ["H", 0.6667, 0.6667, 0.2535], ["H", 0.8333, 0.0, 0.2535], ["H", 0.6667, 0.1667, 0.2535], ["H", 0.8333, 0.5, 0.2535], ["H", 0.0, 0.8333, 0.2535], ["H", 0.0, 0.3333, 0.2535], ["O", 0.6578, 0.3236, 0.9647], ["O", 0.9702, 0.7092, 0.9174], ["O", 0.9087, 0.7068, 0.824], ["P", 0.5001, 0.61, 0.732], ["Ti", 0.3865, 0.0229, 0.6524], ["Ti", 0.9812, 0.456, 0.7012], ["O", 0.5131, 0.7541, 0.7209], ["O", 0.3527, 0.4778, 0.724], ["P", 0.9659, 0.8212, 0.848], ["P", 0.1499, 0.5903, 0.7611], ["Ti", 0.9706, 0.3322, 0.6444], ["O", 0.3422, 0.8556, 0.6702], ["O", 0.8045, 0.8124, 0.9239], ["O", 0.5957, 0.2548, 0.7742], ["O", 0.2476, 0.0472, 0.6767], ["O", 0.4492, 0.5172, 0.9124], ["O", 0.1695, 0.2929, 0.9173], ["O", 0.3142, 0.6629, 0.6259], ["O", 0.0756, 0.7987, 0.868], ["Ti", 0.4529, 0.6645, 0.7989], ["Ti", 0.1795, 0.8918, 0.7576], ["O", 0.1221, 0.9884, 0.9064], ["O", 0.6616, 0.3347, 0.6251], ["P", 0.1626, 0.0623, 0.7037], ["P", 0.5538, 0.4689, 0.9033], ["P", 0.6675, 0.6817, 0.6388], ["O", 0.8178, 0.3648, 0.6663], ["O", 0.6696, 0.8616, 0.966], ["O", 0.0698, 0.6172, 0.6788], ["O", 0.8571, 0.1641, 0.9641], ["O", 0.299, 0.493, 0.8086], ["O", 0.23, 0.8179, 0.9104], ["Ti", 0.4373, 0.375, 0.7022], ["Ti", 0.1571, 0.1175, 0.8081], ["P", 0.1114, 0.8487, 0.9012], ["O", 0.8334, 0.176, 0.6248], ["O", 0.0546, 0.085, 0.685], ["O", 0.4778, 0.3107, 0.9152], ["Ti", 0.1765, 0.1681, 0.6517], ["P", 0.764, 0.1705, 0.8973], ["O", 0.3314, 0.6879, 0.9655], ["O", 0.9812, 0.9975, 0.9648], ["O", 0.1551, 0.8125, 0.9657], ["O", 0.1766, 0.8322, 0.6255], ["O", 0.418, 0.7985, 0.8208], ["O", 0.3114, 0.6765, 0.7671], ["O", 0.091, 0.2494, 0.8029], ["O", 0.1649, 0.5414, 0.9179], ["O", 0.0819, 0.6892, 0.7634], ["Ti", 0.2018, 0.7076, 0.6501], ["O", 0.0299, 0.5084, 0.9639], ["O", 0.3317, 0.9191, 0.7359], ["O", 0.3009, 0.9201, 0.7925], ["O", 0.707, 0.5438, 0.9197], ["O", 0.6296, 0.1641, 0.9137], ["O", 0.3241, 0.1486, 0.6259], ["Ti", 0.4905, 0.9002, 0.7387], ["O", 0.8978, 0.3081, 0.9101], ["O", 0.5301, 0.6346, 0.7649], ["O", 0.8265, 0.3925, 0.725], ["O", 0.3461, 0.1876, 0.9626], ["O", 0.6605, 0.432, 0.8222], ["O", 0.8359, 0.6655, 0.9638], ["O", 0.0692, 0.4272, 0.8376], ["P", 0.8289, 0.6919, 0.9316], ["O", 0.6245, 0.0716, 0.7262], ["O", 0.6695, 0.815, 0.6229], ["O", 0.1793, 0.3502, 0.9662], ["Ti", 0.3269, 0.3458, 0.9397], ["O", 0.6679, 0.699, 0.6695], ["O", 0.5931, 0.4898, 0.8719], ["O", 0.6087, 0.4203, 0.6716], ["O", 0.5943, 0.6626, 0.8209], ["O", 0.5212, 0.072, 0.8215], ["Ti", 0.8231, 0.9853, 0.9446], ["O", 0.5205, 0.275, 0.7184], ["O", 0.4949, 0.0281, 0.9646], ["O", 0.539, 0.935, 0.7782], ["O", 0.8019, 0.6734, 0.6248], ["O", 0.5314, 0.5425, 0.6246], ["O", 0.0961, 0.9272, 0.7227], ["O", 0.5588, 0.1668, 0.6673], ["Ti", 0.6487, 0.2523, 0.7365], ["O", 0.485, 0.0012, 0.6226], ["O", 0.1178, 0.524, 0.7312], ["O", 0.0283, 0.0266, 0.6259], ["P", 0.1289, 0.4064, 0.8112], ["O", 0.6003, 0.5632, 0.7186], ["O", 0.3211, 0.3262, 0.6695], ["Ti", 0.0597, 0.368, 0.9329], ["P", 0.4412, 0.9322, 0.8039], ["O", 0.3502, 0.2173, 0.8126], ["O", 0.0271, 0.3356, 0.6804], ["Ti", 0.7027, 0.6029, 0.8386], ["O", 0.8268, 0.7762, 0.8649], ["O", 0.0196, 0.5049, 0.6244], ["O", 0.7472, 0.1677, 0.8661], ["O", 0.7778, 0.0421, 0.9105], ["O", 0.1352, 0.3139, 0.6263], ["O", 0.0748, 0.4618, 0.7833], ["O", 0.1249, 0.0114, 0.7773], ["P", 0.6613, 0.327, 0.6589], ["Ti", 0.19, 0.6843, 0.9433], ["O", 0.0503, 0.9777, 0.8373], ["Ti", 0.5261, 0.1823, 0.9422], ["Ti", 0.5373, 0.2514, 0.8097], ["O", 0.2627, 0.1972, 0.7206], ["O", 0.4709, 0.4821, 0.9656]]}, "structure_after_r2scan": {"lattice_angstrom": [[9.228, 5.328, 0.0], [-9.228, 5.328, 0.0], [0.0, 0.0, 46.447]], "sites_fractional": [["Si", 0.0031, 0.5012, 0.5891], ["Si", 0.1681, 0.832, 0.5902], ["Si", 0.0037, 0.0029, 0.5918], ["Si", 0.1627, 0.329, 0.5907], ["Si", 0.3317, 0.6646, 0.5904], ["Si", 0.3318, 0.1618, 0.5905], ["Si", 0.5027, 0.5036, 0.5894], ["Si", 0.6666, 0.831, 0.5883], ["Si", 0.4984, 0.9975, 0.5878], ["Si", 0.6659, 0.3316, 0.5898], ["Si", 0.829, 0.6673, 0.5899], ["Si", 0.8311, 0.1652, 0.5892], ["C", 0.1675, 0.667, 0.5759], ["C", 0.3315, 0.9982, 0.5756], ["C", 0.1684, 0.1671, 0.5767], ["C", 0.3316, 0.4972, 0.5777], ["C", 0.4994, 0.8304, 0.5762], ["C", 0.4991, 0.3327, 0.5777], ["C", 0.6664, 0.6661, 0.5744], ["C", 0.8345, 0.9996, 0.5772], ["C", 0.666, 0.1663, 0.576], ["C", 0.8334, 0.5006, 0.5776], ["C", 0.9998, 0.8329, 0.5781], ["C", 0.9991, 0.3324, 0.5761], ["Si", 0.167, 0.667, 0.5356], ["Si", 0.3323, 0.9995, 0.5355], ["Si", 0.1671, 0.1669, 0.5361], ["Si", 0.3327, 0.4991, 0.5363], ["Si", 0.4995, 0.8322, 0.5356], ["Si", 0.4994, 0.333, 0.5362], ["Si", 0.6667, 0.6665, 0.5349], ["Si", 0.834, 0.0, 0.5361], ["Si", 0.6667, 0.1668, 0.5355], ["Si", 0.8334, 0.5003, 0.5361], ["Si", 0.0, 0.8334, 0.5365], ["Si", 0.0001, 0.3331, 0.5357], ["C", 0.1667, 0.5, 0.5224], ["C", 0.3333, 0.8333, 0.5224], ["C", 0.1667, 1.0, 0.5224], ["C", 0.3333, 0.3333, 0.5224], ["C", 0.5, 0.6667, 0.5224], ["C", 0.5, 0.1667, 0.5224], ["C", 0.6667, 0.5, 0.5224], ["C", 0.8333, 0.8333, 0.5224], ["C", 0.6667, 1.0, 0.5224], ["C", 0.8333, 0.3333, 0.5224], ["C", 0.0, 0.6667, 0.5224], ["C", 0.0, 0.1667, 0.5224], ["Si", 0.1667, 0.5, 0.4816], ["Si", 0.3333, 0.8333, 0.4816], ["Si", 0.1667, 1.0, 0.4816], ["Si", 0.3333, 0.3333, 0.4816], ["Si", 0.5, 0.6667, 0.4816], ["Si", 0.5, 0.1667, 0.4816], ["Si", 0.6667, 0.5, 0.4816], ["Si", 0.8333, 0.8333, 0.4816], ["Si", 0.6667, 1.0, 0.4816], ["Si", 0.8333, 0.3333, 0.4816], ["Si", 0.0, 0.6667, 0.4816], ["Si", 0.0, 0.1667, 0.4816], ["C", 0.1667, 0.6667, 0.468], ["C", 0.3333, 0.0, 0.468], ["C", 0.1667, 0.1667, 0.468], ["C", 0.3333, 0.5, 0.468], ["C", 0.5, 0.8333, 0.468], ["C", 0.5, 0.3333, 0.468], ["C", 0.6667, 0.6667, 0.468], ["C", 0.8333, 0.0, 0.468], ["C", 0.6667, 0.1667, 0.468], ["C", 0.8333, 0.5, 0.468], ["C", 0.0, 0.8333, 0.468], ["C", 0.0, 0.3333, 0.468], ["Si", 0.1667, 0.6667, 0.4274], ["Si", 0.3333, 0.0, 0.4274], ["Si", 0.1667, 0.1667, 0.4274], ["Si", 0.3333, 0.5, 0.4274], ["Si", 0.5, 0.8333, 0.4274], ["Si", 0.5, 0.3333, 0.4274], ["Si", 0.6667, 0.6667, 0.4274], ["Si", 0.8333, 0.0, 0.4274], ["Si", 0.6667, 0.1667, 0.4274], ["Si", 0.8333, 0.5, 0.4274], ["Si", 0.0, 0.8333, 0.4274], ["Si", 0.0, 0.3333, 0.4274], ["C", 1.0, 0.5, 0.4139], ["C", 0.1667, 0.8333, 0.4139], ["C", 0.0, 0.0, 0.4139], ["C", 0.1667, 0.3333, 0.4139], ["C", 0.3333, 0.6667, 0.4139], ["C", 0.3333, 0.1667, 0.4139], ["C", 0.5, 0.5, 0.4139], ["C", 0.6667, 0.8333, 0.4139], ["C", 0.5, 1.0, 0.4139], ["C", 0.6667, 0.3333, 0.4139], ["C", 0.8333, 0.6667, 0.4139], ["C", 0.8333, 0.1667, 0.4139], ["Si", 1.0, 0.5, 0.3732], ["Si", 0.1667, 0.8333, 0.3732], ["Si", 0.0, 0.0, 0.3732], ["Si", 0.1667, 0.3333, 0.3732], ["Si", 0.3333, 0.6667, 0.3732], ["Si", 0.3333, 0.1667, 0.3732], ["Si", 0.5, 0.5, 0.3732], ["Si", 0.6667, 0.8333, 0.3732], ["Si", 0.5, 1.0, 0.3732], ["Si", 0.6667, 0.3333, 0.3732], ["Si", 0.8333, 0.6667, 0.3732], ["Si", 0.8333, 0.1667, 0.3732], ["C", 0.1667, 0.6667, 0.3596], ["C", 0.3333, 0.0, 0.3596], ["C", 0.1667, 0.1667, 0.3596], ["C", 0.3333, 0.5, 0.3596], ["C", 0.5, 0.8333, 0.3596], ["C", 0.5, 0.3333, 0.3596], ["C", 0.6667, 0.6667, 0.3596], ["C", 0.8333, 0.0, 0.3596], ["C", 0.6667, 0.1667, 0.3596], ["C", 0.8333, 0.5, 0.3596], ["C", 0.0, 0.8333, 0.3596], ["C", 0.0, 0.3333, 0.3596], ["H", 0.1667, 0.6667, 0.3366], ["H", 0.3333, 0.0, 0.3366], ["H", 0.1667, 0.1667, 0.3366], ["H", 0.3333, 0.5, 0.3366], ["H", 0.5, 0.8333, 0.3366], ["H", 0.5, 0.3333, 0.3366], ["H", 0.6667, 0.6667, 0.3366], ["H", 0.8333, 0.0, 0.3366], ["H", 0.6667, 0.1667, 0.3366], ["H", 0.8333, 0.5, 0.3366], ["H", 0.0, 0.8333, 0.3366], ["H", 0.0, 0.3333, 0.3366], ["Si", 0.005, 0.5012, 0.9997], ["Si", 0.1646, 0.8302, 0.0001], ["Si", 0.9978, 0.0002, 0.9998], ["Si", 0.1686, 0.3375, 0.0017], ["Si", 0.3342, 0.6699, 0.0011], ["Si", 0.333, 0.1685, 0.9992], ["Si", 0.4949, 0.4972, 0.0], ["Si", 0.6662, 0.8376, 0.001], ["Si", 0.4984, 0.0028, 0.0], ["Si", 0.6661, 0.3323, 0.0005], ["Si", 0.8332, 0.6675, 1.0], ["Si", 0.8379, 0.1667, 0.9993], ["C", 0.1667, 0.6666, 0.0147], ["C", 0.3306, 0.0007, 0.013], ["C", 0.1667, 0.1674, 0.0129], ["C", 0.3342, 0.5035, 0.0146], ["C", 0.4999, 0.8367, 0.0137], ["C", 0.5001, 0.3331, 0.0138], ["C", 0.6654, 0.6667, 0.0122], ["C", 0.8338, 0.0009, 0.0145], ["C", 0.6694, 0.1671, 0.013], ["C", 0.8349, 0.5009, 0.0122], ["C", 0.9988, 0.8334, 0.013], ["C", 0.0, 0.334, 0.0137], ["Si", 0.1665, 0.6663, 0.0545], ["Si", 0.3326, 0.0002, 0.0539], ["Si", 0.1667, 0.1663, 0.0539], ["Si", 0.3334, 0.5008, 0.0546], ["Si", 0.4999, 0.8342, 0.0543], ["Si", 0.4996, 0.3329, 0.0541], ["Si", 0.6664, 0.6665, 0.0538], ["Si", 0.8335, 0.0005, 0.0544], ["Si", 0.6673, 0.1664, 0.0539], ["Si", 0.8338, 0.5001, 0.0538], ["Si", 0.9996, 0.8333, 0.0539], ["Si", 0.9997, 0.3333, 0.0542], ["C", 0.1667, 0.5, 0.0676], ["C", 0.3333, 0.8333, 0.0676], ["C", 0.1667, 1.0, 0.0676], ["C", 0.3333, 0.3333, 0.0676], ["C", 0.5, 0.6667, 0.0676], ["C", 0.5, 0.1667, 0.0676], ["C", 0.6667, 0.5, 0.0676], ["C", 0.8333, 0.8333, 0.0676], ["C", 0.6667, 1.0, 0.0676], ["C", 0.8333, 0.3333, 0.0676], ["C", 0.0, 0.6667, 0.0676], ["C", 0.0, 0.1667, 0.0676], ["Si", 0.1667, 0.5, 0.1084], ["Si", 0.3333, 0.8333, 0.1084], ["Si", 0.1667, 1.0, 0.1084], ["Si", 0.3333, 0.3333, 0.1084], ["Si", 0.5, 0.6667, 0.1084], ["Si", 0.5, 0.1667, 0.1084], ["Si", 0.6667, 0.5, 0.1084], ["Si", 0.8333, 0.8333, 0.1084], ["Si", 0.6667, 1.0, 0.1084], ["Si", 0.8333, 0.3333, 0.1084], ["Si", 0.0, 0.6667, 0.1084], ["Si", 0.0, 0.1667, 0.1084], ["C", 0.1667, 0.6667, 0.122], ["C", 0.3333, 0.0, 0.122], ["C", 0.1667, 0.1667, 0.122], ["C", 0.3333, 0.5, 0.122], ["C", 0.5, 0.8333, 0.122], ["C", 0.5, 0.3333, 0.122], ["C", 0.6667, 0.6667, 0.122], ["C", 0.8333, 0.0, 0.122], ["C", 0.6667, 0.1667, 0.122], ["C", 0.8333, 0.5, 0.122], ["C", 0.0, 0.8333, 0.122], ["C", 0.0, 0.3333, 0.122], ["Si", 0.1667, 0.6667, 0.1626], ["Si", 0.3333, 0.0, 0.1626], ["Si", 0.1667, 0.1667, 0.1626], ["Si", 0.3333, 0.5, 0.1626], ["Si", 0.5, 0.8333, 0.1626], ["Si", 0.5, 0.3333, 0.1626], ["Si", 0.6667, 0.6667, 0.1626], ["Si", 0.8333, 0.0, 0.1626], ["Si", 0.6667, 0.1667, 0.1626], ["Si", 0.8333, 0.5, 0.1626], ["Si", 0.0, 0.8333, 0.1626], ["Si", 0.0, 0.3333, 0.1626], ["C", 1.0, 0.5, 0.1761], ["C", 0.1667, 0.8333, 0.1761], ["C", 0.0, 0.0, 0.1761], ["C", 0.1667, 0.3333, 0.1761], ["C", 0.3333, 0.6667, 0.1761], ["C", 0.3333, 0.1667, 0.1761], ["C", 0.5, 0.5, 0.1761], ["C", 0.6667, 0.8333, 0.1761], ["C", 0.5, 1.0, 0.1761], ["C", 0.6667, 0.3333, 0.1761], ["C", 0.8333, 0.6667, 0.1761], ["C", 0.8333, 0.1667, 0.1761], ["Si", 1.0, 0.5, 0.2168], ["Si", 0.1667, 0.8333, 0.2168], ["Si", 0.0, 0.0, 0.2168], ["Si", 0.1667, 0.3333, 0.2168], ["Si", 0.3333, 0.6667, 0.2168], ["Si", 0.3333, 0.1667, 0.2168], ["Si", 0.5, 0.5, 0.2168], ["Si", 0.6667, 0.8333, 0.2168], ["Si", 0.5, 1.0, 0.2168], ["Si", 0.6667, 0.3333, 0.2168], ["Si", 0.8333, 0.6667, 0.2168], ["Si", 0.8333, 0.1667, 0.2168], ["C", 0.1667, 0.6667, 0.2304], ["C", 0.3333, 0.0, 0.2304], ["C", 0.1667, 0.1667, 0.2304], ["C", 0.3333, 0.5, 0.2304], ["C", 0.5, 0.8333, 0.2304], ["C", 0.5, 0.3333, 0.2304], ["C", 0.6667, 0.6667, 0.2304], ["C", 0.8333, 0.0, 0.2304], ["C", 0.6667, 0.1667, 0.2304], ["C", 0.8333, 0.5, 0.2304], ["C", 0.0, 0.8333, 0.2304], ["C", 0.0, 0.3333, 0.2304], ["H", 0.1667, 0.6667, 0.2535], ["H", 0.3333, 0.0, 0.2535], ["H", 0.1667, 0.1667, 0.2535], ["H", 0.3333, 0.5, 0.2535], ["H", 0.5, 0.8333, 0.2535], ["H", 0.5, 0.3333, 0.2535], ["H", 0.6667, 0.6667, 0.2535], ["H", 0.8333, 0.0, 0.2535], ["H", 0.6667, 0.1667, 0.2535], ["H", 0.8333, 0.5, 0.2535], ["H", 0.0, 0.8333, 0.2535], ["H", 0.0, 0.3333, 0.2535], ["O", 0.6559, 0.3197, 0.9649], ["O", 0.9646, 0.696, 0.9174], ["O", 0.9065, 0.6699, 0.824], ["P", 0.5213, 0.5912, 0.7332], ["Ti", 0.3896, 0.0122, 0.6516], ["Ti", 0.9838, 0.4292, 0.702], ["O", 0.5515, 0.745, 0.7248], ["O", 0.3729, 0.4737, 0.7213], ["P", 0.9625, 0.7881, 0.8472], ["P", 0.15, 0.5482, 0.7615], ["Ti", 0.974, 0.3259, 0.6441], ["O", 0.3431, 0.8449, 0.6698], ["O", 0.804, 0.8068, 0.9234], ["O", 0.5945, 0.2289, 0.7744], ["O", 0.258, 0.0421, 0.6765], ["O", 0.443, 0.505, 0.912], ["O", 0.1611, 0.2785, 0.9184], ["O", 0.3176, 0.6575, 0.6255], ["O", 0.0729, 0.7715, 0.8679], ["Ti", 0.4436, 0.6169, 0.7996], ["Ti", 0.19, 0.8572, 0.7563], ["O", 0.1162, 0.971, 0.9039], ["O", 0.6647, 0.3297, 0.625], ["P", 0.1725, 0.0476, 0.7041], ["P", 0.5481, 0.4562, 0.9038], ["P", 0.6634, 0.6746, 0.6389], ["O", 0.8205, 0.3622, 0.6666], ["O", 0.6703, 0.8587, 0.966], ["O", 0.0863, 0.5874, 0.6795], ["O", 0.8582, 0.1618, 0.964], ["O", 0.286, 0.4533, 0.812], ["O", 0.2267, 0.8041, 0.9106], ["Ti", 0.4438, 0.3598, 0.7011], ["Ti", 0.158, 0.0798, 0.8065], ["P", 0.1071, 0.8309, 0.9007], ["O", 0.8337, 0.1748, 0.6246], ["O", 0.0587, 0.0643, 0.6863], ["O", 0.4729, 0.2999, 0.9161], ["Ti", 0.1754, 0.1545, 0.6523], ["P", 0.7594, 0.1647, 0.8974], ["O", 0.3329, 0.6819, 0.9658], ["O", 0.9807, 0.9947, 0.9648], ["O", 0.1552, 0.8064, 0.9656], ["O", 0.1806, 0.8276, 0.626], ["O", 0.4298, 0.7678, 0.819], ["O", 0.3096, 0.6287, 0.7685], ["O", 0.0913, 0.2099, 0.7995], ["O", 0.1636, 0.5309, 0.9188], ["O", 0.0892, 0.654, 0.7612], ["Ti", 0.2038, 0.6953, 0.6496], ["O", 0.0279, 0.5038, 0.9643], ["O", 0.3482, 0.8892, 0.7356], ["O", 0.3064, 0.8828, 0.7911], ["O", 0.7008, 0.5361, 0.9203], ["O", 0.6271, 0.1579, 0.9146], ["O", 0.3242, 0.1411, 0.626], ["Ti", 0.5196, 0.8944, 0.7367], ["O", 0.8942, 0.3028, 0.9096], ["O", 0.5299, 0.5918, 0.7665], ["O", 0.8331, 0.3862, 0.726], ["O", 0.3427, 0.1822, 0.9631], ["O", 0.6618, 0.3923, 0.8246], ["O", 0.8334, 0.6614, 0.9637], ["O", 0.0413, 0.3562, 0.8375], ["P", 0.8256, 0.6849, 0.9315], ["O", 0.6483, 0.0701, 0.7256], ["O", 0.6667, 0.8093, 0.6235], ["O", 0.1784, 0.3477, 0.9666], ["Ti", 0.3231, 0.3389, 0.9407], ["O", 0.6595, 0.6854, 0.6698], ["O", 0.5875, 0.4683, 0.8725], ["O", 0.6048, 0.4066, 0.6711], ["O", 0.5881, 0.6193, 0.8213], ["O", 0.5247, 0.037, 0.8208], ["Ti", 0.823, 0.9806, 0.9444], ["O", 0.5235, 0.2538, 0.7174], ["O", 0.4926, 0.0218, 0.965], ["O", 0.5487, 0.9121, 0.7763], ["O", 0.7993, 0.6689, 0.6253], ["O", 0.5287, 0.5364, 0.6246], ["O", 0.116, 0.9089, 0.7217], ["O", 0.5639, 0.1571, 0.6666], ["Ti", 0.6555, 0.2418, 0.7366], ["O", 0.4895, 0.9934, 0.6222], ["O", 0.1172, 0.4733, 0.7324], ["O", 0.0267, 0.0228, 0.6262], ["P", 0.1161, 0.3579, 0.8114], ["O", 0.619, 0.5402, 0.7206], ["O", 0.3172, 0.3147, 0.6699], ["Ti", 0.0539, 0.3572, 0.9332], ["P", 0.4496, 0.9006, 0.8022], ["O", 0.3496, 0.1782, 0.8128], ["O", 0.008, 0.2975, 0.6805], ["Ti", 0.7007, 0.5662, 0.8391], ["O", 0.824, 0.746, 0.864], ["O", 0.0214, 0.5032, 0.6245], ["O", 0.7351, 0.1605, 0.8664], ["O", 0.7759, 0.0376, 0.9103], ["O", 0.1373, 0.3115, 0.6264], ["O", 0.0678, 0.4272, 0.7849], ["O", 0.1295, 0.9711, 0.7762], ["P", 0.664, 0.3179, 0.6585], ["Ti", 0.1897, 0.6754, 0.9441], ["O", 0.0456, 0.9424, 0.8352], ["Ti", 0.5238, 0.1764, 0.9431], ["Ti", 0.539, 0.2167, 0.8104], ["O", 0.2686, 0.183, 0.7212], ["O", 0.4688, 0.4763, 0.9657]]}, "definitions": "The barrier for holes is the channel's valence edge less the insulator's, and that for electrons is the insulator's conduction edge less the channel's. By our own rule, the glass's valence edge passes over one filled level for every 20 anions, which in oxides usually puts it 0.2 to 0.7 eV under the highest, and with nitrogen can put it further. Its conduction edge passes over up to as many empty levels that are spread over fewer than ten atoms.", "run_times": ["r²SCAN and HSE06 on the channel's crystal (8 atoms): 8 s on 16 vCPUs (Intel Xeon).", "melt, quench and vibrations of the glass with PET-MAD, 6 runs (112 atoms): 2,794 to 4,199 s each on 4 vCPUs (AMD EPYC).", "r²SCAN relaxation of the glass in the DFT code, 6 runs (112 atoms): 216 to 617 s each on 16 vCPUs (AMD EPYC, Intel Xeon).", "levels of the glass in the DFT code, once with HSE06 and twice with dielectric-dependent PBE0, 6 runs (112 atoms): 343 to 1,052 s each on 16 vCPUs (AMD EPYC, Intel Xeon).", "melt and quench of the insulator on the channel with PET-MAD, 10 runs (276 atoms): 837 to 1,934 s each on 16 vCPUs (AMD EPYC, Intel Xeon).", "r²SCAN relaxation of the stack in the DFT code, 10 runs (372 atoms): 273 to 814 s each on 16 vCPUs (Intel Xeon)."]}